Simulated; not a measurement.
{"formula": "Tl2AgICl4", "space_group": "P2/m", "property": "refractive index and optical absorption", "method": {"name": "r²SCAN+rVV10 by independent particles, moved to HSE06's gap, without excitons, local fields, phonons or spin–orbit coupling", "program": "dft", "known_error": "In our tests on 54 crystals with direct gaps over 1.2 eV, it missed the refractive index measured below the gap by 3% on average, while Abbe numbers were about a quarter too high, and absorption near the edge was often only half the measured."}, "notes": ["Local fields, which are strong in a molecule or a molecular ion, would lower the index most along its bonds, and can halve the birefringence. If p, d or f levels of Tl and I form a band edge, spin–orbit coupling mixes them, which can brighten a weak or forbidden transition, though not one that parity forbids, and can shrink the spread between polarisations.", "The onsets share the error of HSE06's gap. In our tests on 80 compounds of Cu or Ag, HSE06 missed the measured gap by 0.35 eV on average, and was usually too narrow.", "In our tests on five halides of Tl or Pb, HSE06's gap with the coupling was 0.4 to 1.0 eV narrower than the measured one.", "Coordinates of k are in the reciprocal axes of the conventional cell.", "The remaining notes are on the crystal's structure and ground state.", "r²SCAN+rVV10 puts Cu's and Ag's filled d levels too high, so such a compound's gap is typically 1 to 2 eV too narrow, and can close.", "With spin–orbit coupling a gap in r²SCAN+rVV10 is usually too narrow, so it needn't be nearer the real one than the gap without."], "caution": "Some of these results are doubtful; see the notes after them.", "values": {"refractive_index_at_long_wavelengths": 2.24, "electronic_permittivity": 5.13, "refractive_index_at_589_nm": 2.4, "refractive_index_at_589_nm_by_polarisation": {"at 45° from a": 2.08, "along b": 2.11, "at 24° from c": 3.0}, "birefringence_at_long_wavelengths": 0.687, "birefringence_at_589_nm": 0.923, "abbe_number": null, "onset_of_direct_absorption_at_1_per_μm_eV": 2.64, "onset_above_band_gap_eV": 0.22, "onset_of_direct_absorption_at_10_per_μm_eV": 3.37, "direct_absorption_at_589_nm_per_μm": 0, "efficiency_of_an_ideal_solar_cell_0.5_μm_thick_by_direct_absorption_percent": 8.7}, "structure": {"cell": {"a": 4.935, "b": 5.75, "c": 8.421, "beta": 111.19}, "sites": [["Tl", "1a", 0, 0, 0], ["Tl", "1f", 0, 0.5, 0.5], ["Ag", "1e", 0.5, 0.5, 0], ["I", "1g", 0.5, 0, 0.5], ["Cl", "2m", -0.3024, 0, 0.2572], ["Cl", "2n", -0.2612, 0.5, 0.7989]], "relaxed_in": "r²SCAN+rVV10", "starting_structure": "a calculated one from the Alexandria database"}, "ground_state": {"method": "r²SCAN+rVV10", "program": "dft", "energy_above_hull_meV_per_atom": 91, "magnetic_order": "none"}, "notes_on_the_results": {"notes": ["Every transition is moved up by 0.72 eV, which makes the least direct gap 2.64 eV, as in HSE06. The band gap in HSE06 is 2.43 eV, and without phonons nothing is absorbed between the two.", "The transition across r²SCAN+rVV10's least direct gap, at a point near k = (0.38, 0.35, −0.67), is weak: its Kane energy 2|p|²/m is 0.35 eV, as a mean over polarisations. The first transition at that point whose mean Kane energy is 1 eV or more lies 1.13 eV higher.", "Some polarisation reaches 1 per μm at 2.64 eV, and at 2.80 eV all of them do, a spread of 0.16 eV. The first polarisation lies at 24° from a and the last at 45° from c, 90° apart.", "Up to 10 eV, the mean ε₂, smoothed by 0.1 eV, has peaks of 4.8 at 3.7 eV, 6.0 at 6.1 eV and 6.2 at 7.0 eV.", "The mean index rises by 0.1857 from 656 to 486 nm, for an Abbe number of 7.5, which doesn't count, since the crystal absorbs at or near those wavelengths.", "The mean indices, the absorption, its onsets and the efficiency are from n and k averaged over the three principal polarisations, whose permittivities are the eigenvalues of the complex tensor. The electronic permittivity is the mean of those eigenvalues in the static limit, and so needn't be the mean index squared.", "Sunlight (AM1.5G) offers 7.2 mA/cm² above the band gap of 2.43 eV, of which a film 500 nm thick on a mirror, with no reflection at its front, absorbs 4.5 by direct transitions. With only the radiative loss of a perfect absorber with that gap, a film's efficiency would be 8.7%.", "Spin–orbit coupling, which is left out, narrows the least direct gap by 0.07 eV, and may move the onsets by as much.", "The remaining notes are on the crystal's structure and ground state.", "The crystal's relaxation moved far from the starting structure."]}, "run_times": {"this_property": ["HSE06 single point with band energies (8 atoms, 40 k-points, bands at 5 k-points): 21 s on 16 vCPUs (Intel Xeon).", "r²SCAN+rVV10 single point with independent-particle optics (8 atoms, 72 k-points, 86 bands, k·p interpolation between the k-points): 76 s on 4 vCPUs (Intel Xeon).", "r²SCAN+rVV10 single point with independent-particle optics (8 atoms, 72 k-points, 1 k-point for the optics, 16 empty bands): 36 s on 4 vCPUs (Intel Xeon).", "Together these used 13 vCPU-minutes."]}}